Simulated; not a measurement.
{"formula": "Ag6GeO4(SeO4)", "space_group": "I4_1/amd", "property": "lattice thermal conductivity", "of": {"temperature_K": 300}, "method": {"name": "the phonons' Boltzmann equation with three-phonon, four-phonon and isotope scattering but none by electrons, and wave-like tunnelling between branches, on forces from r²SCAN", "program": "The DFT code, phono3py 4.13 and FourPhonon 1.3, with our own scripts for the force constants", "known_error": "In our test of r²SCAN near 300 K on 7 crystals with such strongly damped phonons, it was typically a factor of 1.4 from the measured value, and mostly too low. None of those was a metal or a magnet, or held hydrogen."}, "notes": ["The crystal is taken as perfectly ordered, and any mixing of its elements on one kind of site, as in a solid solution, would usually lower the conductivity, and greatly if their masses differ widely.", "The conductivity is a mean over directions, for the perfect lattice as it is at 0 K, whether or not that survives to this temperature.", "The force constants were fitted to the forces in 46 randomly displaced supercells, without the long-range forces of Born charges, which need a gap.", "In r²SCAN the crystal has no gap, or one of under 0.1 eV. Heat that electrons carry, which is most of a good metal's, is left out, and so is their scattering of phonons. In our test, InAs, InSb and black phosphorus, whose calculated gaps are under 0.1 eV, came within 13% of their measured conductivities. Cu, TiC and θ-TaN came within 15% of the lattice's part in published calculations that have that scattering, but W was 4 times as high. Al was about 2 to 3.5 times as high as published even without it. TiN, HfN, TaC and NbC, which were checked for their high values, were 4 to 9 times as high as published lattice parts.", "The strongest bonds set the cubic forces' share, which says little of a loosely held atom.", "The carriers' medians are weighted by the heat that each mode carries, and that of the free path needn't be the product of the other two. These medians follow whichever modes still carry the heat, so more scattering can raise them.", "Branches are counted from the lowest at each wavevector.", "The phonons' mesh has 150 wavevectors, and a listed mode's share of the heat is that of all its equivalent wavevectors together. The modes nearest Γ also stand for the longer waves that the mesh misses, so their shares, and those of the lowest frequencies, depend on the mesh. The four-phonon rates are sampled at random, so the lifetime and share of a mode that is scattered mostly that way can be far off.", "Tunnelling between branches is in the conductivity, and is left out of the shares of the heat and of the medians.", "An element's sites are numbered in the order in which the structure lists them.", "The heat capacity and the diffusivity too are the vibrations' alone.", "The supercells' electrons are smeared by 0.2 eV, which weakens any anomaly that comes from the Fermi surface.", "Wavevectors q are in the reciprocal axes of the conventional cell.", "The remaining notes are on the crystal's structure and ground state.", "r²SCAN puts Cu's and Ag's filled d levels too high, so such a compound's gap is typically 0.8 to 1.5 eV too narrow, and can close."], "caution": "Some of these results are doubtful; see the notes after them.", "values": {"conductivity_W_per_m_K": 1.0, "conductivity_by_axis_W_per_m_K": {"a": 1.0, "b": 1.0, "c": 0.97}, "isotopically_pure_conductivity_W_per_m_K": 1.0, "conductivity_in_100_nm_grains_W_per_m_K": 0.94, "conductivity_by_axis_within_one_100_nm_grain_W_per_m_K": {"a": 0.96, "b": 0.96, "c": 0.9}, "frequency_below_which_heat_is_carried_in_100_nm_grains_cm-1": {"50%": 40, "90%": 207}, "percent_of_heat_by_the_lowest_three_branches_in_100_nm_grains": 59, "lattice_thermal_diffusivity_mm2_per_s": 0.43, "isochoric_heat_capacity_MJ_per_m3_K": 2.36, "heat_carriers": {"median_free_path_nm": 8.3, "median_speed_km_per_s": 1.6, "median_lifetime_ps": 4.7, "percent_of_heat_capacity_that_carries_half_the_heat": 0.91}, "frequency_below_which_heat_is_carried_cm-1": {"50%": 37, "90%": 191}, "percent_of_heat_by_frequency_cm-1": {"0 to 50": 68, "50 to 100": 12, "100 to 150": 8, "150 to 200": 2, "200 to 250": 2, "250 to 300": 2, "300 to 350": 1, "over 350": 4}, "percent_of_heat_by_branch": {"1": 28, "2": 22, "3": 14, "4": 4, "5": 1, "6": 2, "7 to 96": 30}, "modes_that_carry_the_most_heat": [{"branch": 1, "at": "q = (1/5, 0, 0)", "equivalent_wavevectors": 4, "frequency_cm-1": 18, "speed_km_per_s": 1.9, "lifetime_ps": 22, "percent_of_heat": 6.0}, {"branch": 1, "at": "q = (1/5, 0, 1/3)", "equivalent_wavevectors": 8, "frequency_cm-1": 18, "speed_km_per_s": 1.7, "lifetime_ps": 15, "percent_of_heat": 5.4}, {"branch": 3, "at": "q = (0, 0, 1/3)", "equivalent_wavevectors": 2, "frequency_cm-1": 24, "speed_km_per_s": 3.8, "lifetime_ps": 17, "percent_of_heat": 5.1}, {"branch": 2, "at": "q = (1/5, 0, 1/3)", "equivalent_wavevectors": 8, "frequency_cm-1": 22, "speed_km_per_s": 1.9, "lifetime_ps": 10, "percent_of_heat": 4.5}, {"branch": 3, "at": "q = (1/5, 0, 1/3)", "equivalent_wavevectors": 8, "frequency_cm-1": 42, "speed_km_per_s": 3.2, "lifetime_ps": 2.9, "percent_of_heat": 3.7}, {"branch": 3, "at": "q = (1/5, 0, 0)", "equivalent_wavevectors": 4, "frequency_cm-1": 34, "speed_km_per_s": 3.4, "lifetime_ps": 3.8, "percent_of_heat": 3.4}, {"branch": 2, "at": "q = (1/5, 1/5, 1/3)", "equivalent_wavevectors": 8, "frequency_cm-1": 26, "speed_km_per_s": 1.8, "lifetime_ps": 7.4, "percent_of_heat": 2.6}, {"branch": 2, "at": "q = (1/5, 0, 0)", "equivalent_wavevectors": 4, "frequency_cm-1": 19, "speed_km_per_s": 2.0, "lifetime_ps": 8.2, "percent_of_heat": 2.5}], "heat_capacity_weighted_anharmonic_linewidth_percent_of_frequency": 5.4, "cubic_forces_at_classical_thermal_displacements_percent_of_harmonic": 19, "four_phonon_percent_of_heat_carrying_phonons_scattering": 20, "tunnelling_percent_of_conductivity": 36}, "structure": {"origin_choice": 2, "cell": {"a": 7.08, "c": 18.338}, "sites": [["Ag", "8e", 0, 0.25, 0.1104], ["Ag", "16f", 0.2047, 0, 0], ["Ge", "4a", 0, 0.75, 0.125], ["Se", "4b", 0, 0.25, 0.375], ["O", "16h", 0, 0.0455, 0.8201], ["O", "16h", 0, 0.0582, 0.4262]], "relaxed_in": "r²SCAN", "starting_structure": "a guess, made by putting other elements into another crystal's structure, and relaxing or resizing it with learned potentials"}, "ground_state": {"method": "r²SCAN", "program": "dft", "energy_above_hull_meV_per_atom": 0, "magnetic_order": "none"}, "notes_on_the_results": {"notes": ["The conductivity would be 20% higher without four-phonon scattering, and 1% higher in the relaxation-time approximation.", "Our own correction for the longest sound waves, which phono3py's mesh samples poorly, gives 10% of the conductivity.", "The grains' walls are taken to scatter every phonon. The conductivity in grains includes 0.36 W/(m K) of tunnelling, which was calculated again with the walls' scattering added to the modes' widths. The values by axis within one grain include tunnelling.", "Tunnelling isn't calculated again for the mean values without four-phonon scattering and with one isotope of each element, but is held at 0.36 W/(m K).", "By the fitted force constants, the lowest optical mode at Γ is 39 cm⁻¹, moving the atoms mostly perpendicular to c, with 89% of its kinetic energy on Ag (89% on Ag2) and 11% on O; and the lowest mode of the waves that double the cell, at the zone-boundary point q = (0, 0, 1), is 30 cm⁻¹, moving the atoms mostly perpendicular to c, with 69% of its kinetic energy on Ag (42% on Ag2 and 27% on Ag1) and 17% on O. Under 40 cm⁻¹ the fit can be off by tens of cm⁻¹, and can hide a weak instability. A mode can be low because its atoms are heavy, so these shares needn't show which atom is held most loosely.", "At 300 K its phonons are strongly damped. Heat then also shifts their frequencies, which is left out, and can change the value by a third or more.", "A separate calculation of its harmonic spectrum, by frozen waves, found no imaginary mode at its own wavevectors."]}, "run_times": {"this_property": ["Drawing of randomly displaced supercells: 2 s on 4 vCPUs (AMD EPYC).", "r²SCAN single point, 50 runs: from 59 s (96 atoms, 24 k-points) to 4.2 min (160 atoms, 18 k-points) on 16 vCPUs (AMD EPYC), summing to 1.8 h.", "phono3py and FourPhonon, phonon Boltzmann transport with three-phonon scattering and randomly sampled four-phonon processes, after a fit of force constants to given forces (32 atoms, 150 three-phonon q-points): 4.1 min on 16 vCPUs (AMD EPYC).", "Together these used 29 vCPU-hours."]}}